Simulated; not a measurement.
{"property": "XPS core-level shifts at a defect", "host": "wurtzite AlN", "formula": "AlN", "space_group": "P6_3mc", "defect": "Hf on a site of Al next to Sc on a site of Al", "symbol": "Hf_Al–Sc_Al(+1)", "charge": 1, "series": ["Core-level shifts of Hf in wurtzite AlN", "Core-level shifts of Sc in wurtzite AlN", "Core-level shifts of the host's atoms around a guest on a site of Al next to Sc on a site of Al in wurtzite AlN"], "method": "Every value is calculated by DFT, and not measured, in the plane-wave PAW program VASP 6.6.1. The cell has 160 sites, on a lattice from r²SCAN in our DFT code, with one mean-value k-point, a cutoff of 410 eV and the PAW files Al_GW, Hf_sv_GW, N and Sc_sv. The start is the lowest state of this charge in an earlier search of many sites, shapes and spins, in r²SCAN and HSE06. Its relaxation is in the meta-GGA r²SCAN, as a closed shell. That state's bonds, charges and core levels are used to choose at most three atoms, within 5.5 Å of the defect. On that structure, r²SCAN, the screened hybrid HSE06 and the GGA PBEsol give each one's binding energy as the difference of two total energies (ΔSCF), without and with a whole core hole. Its electron leaves the cell, the valence electrons relax, and the atoms and the other core electrons are held. The hole has no spin, and there is no spin–orbit coupling. Such an energy holds a constant of the PAW file, so only its shift is given, from a reference in the same supercell. Our own code aligns each cell with the perfect one by its far atoms' core levels, and takes out the potential of a charged defect's images, as Kumagai and Oba's point charges (Phys. Rev. B 89, 195205) in the crystal's calculated static permittivity. Bader charges are from critic2, with the smooth valence density summed in the whole density's basins, so they can differ from all-electron ones. The warm-ups start from neutral atoms' density, which in a charged cell draws a harmless warning from VASP's mixer (BRMIX).", "definitions": "A positive shift is to a higher binding energy. It's that between two peaks of one sample, with one Fermi level, in the limit of few defects. A defect that moves the Fermi level also moves all the peaks together, which isn't counted. A charged defect's own potential is counted, with no screening by free carriers or by a nearby defect of the other sign. The initial-state part is from the Kohn–Sham core level in the ground state, and the screening part is the rest, which is negative where the electrons screen the hole better than at the reference. The final state is the one that an SCF with a closed shell reached, and there are no satellites, widths or intensities. Few atoms lie beside a dilute defect, so a shift doesn't show that its peak could be seen. A small v is a vacancy.", "lab_check": "This method missed its lab check, whose mark was a mean miss of 25%. On 36 shifts of a host's atom with one or two known bonds changed, r²SCAN's mean miss was 0.63 eV, or 56% of the measured shifts' mean size (59% in HSE06 and 52% in PBEsol). Of the 34 that were measured at 0.3 eV or more, it gave 33 the right sign and 1 almost no shift, but it gave the smaller shift of Si–H in silicon the wrong sign. All are lines of O, C, Si, Ge or As, so no metal's line was checked, and none was measured at a lone defect in a bulk crystal. They are of the same bond at a surface, at an interface or in a film, where its strain, screening and charge differ. Our shift was too large in 13 of the 14 where our defect was charged (mostly O–H), and too small in 15 of the 22 where it was neutral. On 6 shifts between two forms of a guest, mostly in heavily doped or implanted samples, r²SCAN's mean miss was 2.55 eV (89%), with every sign right. Most of that miss is from two shifts in SiO₂ between forms of opposite charge, which it made about 2.5 times too large.", "known_error": "In our tests in r²SCAN, a cell about twice as large moved 35 shifts at 16 charged defects by a mean 0.02 eV (1.5% of their mean size) and at most 0.08, and 12 shifts at 6 neutral ones by a mean 0.04 eV (6%) and at most 0.15, at a deep defect in silicon. A cutoff of 600 eV with harder PAW files for the light elements moved 20 shifts by a mean 0.01 eV (0.7%). Like atoms' core levels in the perfect cells differ by up to 0.04 eV, and mostly by under 0.01, so a shift of under 0.1 eV means little. Searching 61 defects again, with three times the random moves, found a lower state at 7 of their 183 stable charges (4%).", "notes": ["In our tests on a few gas molecules, this PAW file for Hf, with its frozen core, made Hf 4f shifts from the HfO₂ molecule's line about 0.3 eV (19%) larger than all-electron ΔSCF's in PySCF."], "lines": [{"line": "Hf 4f", "atom": "Hf1", "which": "the defect's own Hf", "neighbours_in_r²SCAN": "4 N at 2.01 to 2.04 Å", "Bader_charge_in_r²SCAN_e": 2.22, "against": "the line of Hf_Al(+1) in the same crystal", "shift_eV": {"r²SCAN": -0.11, "HSE06": -0.1, "PBEsol": -0.1}, "agreement_between_methods": "The three methods don't settle the sign, as at least one is within 0.1 eV of zero. They span 0.01 eV, or 10% of their mean size.", "parts_in_r²SCAN_eV": {"initial_state": -0.1, "screening": -0.01}, "alignment_and_images_included_in_r²SCAN_eV": -0.01, "reference_sites_in_r²SCAN": [{"neighbours": "5 N at 2.02 to 2.92 Å", "Bader_charge_e": 2.23}]}, {"line": "Sc 2p", "atom": "Sc2", "which": "the defect's own Sc", "neighbours_in_r²SCAN": "5 N at 2.02 to 2.81 Å", "Bader_charge_in_r²SCAN_e": 1.84, "against": "the line of Sc_Al(0) in the same crystal", "shift_eV": {"r²SCAN": 0.51, "HSE06": 0.52, "PBEsol": 0.49}, "agreement_between_methods": "The three methods agree on the sign. They span 0.03 eV, or 6% of their mean size.", "parts_in_r²SCAN_eV": {"initial_state": 0.53, "screening": -0.02}, "alignment_and_images_included_in_r²SCAN_eV": 0.47, "reference_sites_in_r²SCAN": [{"neighbours": "4 N at 2.04 to 2.08 Å", "Bader_charge_e": 1.85}]}, {"line": "N 1s", "atom": "N3", "which": "the N whose bonds the defect changes most, or one of several such, which is on or near a site of its own, 2.0 Å from the nearest part of the defect", "neighbours_in_r²SCAN": "2 Al at 1.88 to 1.89 Å, 1 Hf at 2.01 Å and 1 Sc at 2.10 Å", "Bader_charge_in_r²SCAN_e": -2.04, "against": "the line of N in the perfect crystal", "shift_eV": {"r²SCAN": 0.44, "HSE06": 0.48, "PBEsol": 0.46}, "agreement_between_methods": "The three methods agree on the sign. They span 0.04 eV, or 9% of their mean size.", "parts_in_r²SCAN_eV": {"initial_state": 0.74, "screening": -0.3}, "alignment_and_images_included_in_r²SCAN_eV": 0.48, "reference_sites_in_r²SCAN": [{"neighbours": "4 Al at 1.89 to 1.90 Å", "Bader_charge_e": -2.4}]}], "structure_in_r²SCAN": {"shape": "One Hf lies on a 4-fold site of Al, with 4 N at 2.01 to 2.04 Å. One Sc lies on a 4-fold site of Al, with 5 N at 2.02 to 2.81 Å. Those two atoms are 3.20 Å apart.", "largest_force_eV_per_Å": 0.03, "triplet_above_the_closed_shell_at_this_structure_and_k_point_eV": 4.88, "nearest_and_most_shifted_atoms": {"columns": "atom, x, y and z (Å from the defect's middle), Bader charge (e), and initial-state shift (eV; Al 2p, Hf 4f, N 1s and Sc 2p) from its own site in the perfect crystal, or for one of the defect's own atoms from its reference", "rows": ["Hf1 -0.812 -0.471 1.299 +2.22 -0.10", "Sc2 0.812 0.472 -1.299 +1.84 +0.53", "N3 0.875 0.506 0.801 -2.04 +0.74", "N4 2.485 -0.556 -1.783 -2.24 +0.09", "N5 -2.480 0.519 0.717 -2.18 +0.75", "N6 0.767 2.438 -1.782 -2.24 +0.10", "N7 -0.793 -2.414 0.716 -2.19 +0.74", "N8 -0.797 -0.460 3.341 -2.19 +0.87", "N9 -0.933 -0.542 -1.689 -2.25 +0.57", "N10 0.762 0.442 -4.107 -2.39 +0.81", "Al11 0.764 2.304 -3.653 +2.40 +0.33", "Al12 2.372 -0.493 -3.655 +2.40 +0.32", "Al13 -0.835 -0.483 -3.617 +2.40 +0.58", "Al14 -2.431 0.463 -1.189 +2.40 +0.45", "Al15 -0.819 -2.344 -1.190 +2.40 +0.45", "Al16 3.924 0.430 -1.135 +2.40 +0.24", "Al17 0.761 0.440 -6.063 +2.40 +0.55"]}, "references": {"Hf_Al(+1)": "One Hf lies on a 4-fold site of Al, with 5 N at 2.02 to 2.92 Å.", "Sc_Al(0)": "One Sc lies on a 4-fold site of Al, with 4 N at 2.04 to 2.08 Å."}, "primitive_cell_Å": ["3.1071 0.0000 0.0000", "-1.5536 2.6908 0.0000", "0.0000 0.0000 4.9789"], "supercell_matrix": [[-4, 0, 0], [1, -2, 2], [2, 5, 0]], "nearest_image_Å": 12.4}, "run_times": ["r²SCAN relaxation in VASP, with core levels and a triplet's single point, 3 runs (160 atoms): 415 to 933 s each on 16 vCPUs (AMD EPYC, Intel Xeon).", "r²SCAN relaxation of the perfect cell in VASP, with core levels (160 atoms): 205 s on 16 vCPUs (AMD EPYC).", "r²SCAN single point in VASP, and its Bader charges in critic2, 4 runs (160 atoms): 183 to 269 s each on 16 vCPUs (AMD EPYC, Intel Xeon).", "r²SCAN single points without a core hole and with each, in VASP, from a semilocal warm-up, 4 runs (160 atoms): 305 to 920 s each on 16 vCPUs (AMD EPYC).", "HSE06 single point without a core hole, in VASP, from a semilocal warm-up, 4 runs (160 atoms): 584 to 660 s each on 16 vCPUs (AMD EPYC, Intel Xeon).", "HSE06 single point with a core hole, in VASP, from a semilocal warm-up, 6 runs (160 atoms): 400 to 1,116 s each on 16 vCPUs (AMD EPYC, Intel Xeon).", "PBEsol single points without a core hole and with each, in VASP, from a semilocal warm-up, 4 runs (160 atoms): 100 to 564 s each on 16 vCPUs (AMD EPYC, Intel Xeon).", "PBEsol single point without a core hole, in VASP, from a semilocal warm-up (160 atoms): 59 s on 16 vCPUs (Intel Xeon)."]}